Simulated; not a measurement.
{"formula": "Ni7Ga2Ge2", "space_group": "P-6m2", "property": "Bader charges", "method": {"name": "r²SCAN, with Bader's analysis of the density", "program": "our DFT code", "known_error": "In our tests on over 100 crystals, our DFT code's and VASP's mean charges of an element differed by 0.01 e in the median, and by about 0.3 e at most, in perchlorates, where our DFT code's match a calculation with all the electrons."}, "notes": ["Sites are numbered by element in the order of the structure's list, and are given only where an element's atoms differ by 0.05 e or more.", "A Bader charge is not an oxidation state: in a salt it's usually smaller, and in an alloy it also counts how the atoms share the space.", "Our own script averages the atoms' charges, and gives any maximum of the density on a bond between two like atoms of a non-metal or metalloid to those atoms.", "Electrons between the atoms, as in an electride, count as an atom's unless the density has a maximum there."], "values": {"mean_charges_e": {"Ni": -0.17, "Ga": 0.41, "Ge": 0.18}, "charges_of_unlike_sites_e": {"Ni1": -0.27, "Ni2": -0.04, "Ni3": -0.16, "Ni4": -0.26}, "mean_basin_volumes_Å3": {"Ni": 11.5, "Ga": 12.7, "Ge": 13.5}}, "structure": {"cell": {"a": 3.945, "c": 9.868}, "sites": [["Ni", "1a", 0, 0, 0], ["Ni", "2h", "1/3", "2/3", 0.1256], ["Ni", "2h", "1/3", "2/3", 0.3757], ["Ni", "2i", "2/3", "1/3", 0.2528], ["Ga", "1e", "2/3", "1/3", 0], ["Ga", "1f", "2/3", "1/3", 0.5], ["Ge", "2g", 0, 0, 0.259]], "relaxed_in": "r²SCAN", "starting_structure": "a calculated one from the Materials Project"}, "ground_state": {"method": "r²SCAN", "program": "our DFT code", "energy_above_hull_meV_per_atom": 50, "magnetic_order": "none"}, "run_times": {"this_property": ["Our DFT code, r²SCAN single point with Bader charges (11 atoms, 845 k-points): 31 s on 4 vCPUs (AMD EPYC)."]}}